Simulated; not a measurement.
{"formula": "Ca3SeS2", "space_group": "P-3m1", "property": "point defect", "of": {"defect": "N on Se's site"}, "method": {"name": "HSE06 supercell at one k-point, with the atoms held where r²SCAN left them after a search in PBEsol, and corrected for its size", "program": "VASP 6.6.1, with our DFT code for the band gap and the permittivities, and pydefect 0.10.1 for the correction"}, "notes": ["Charges from +1 to −1 were calculated, in a supercell of 54 atoms whose images lie 12.2 Å apart. There, at one mean-value k-point, away from Γ, VASP relaxed ten defect structures with PBEsol, and then, with r²SCAN, the best at each charge that the defect held. A relaxation stops, often at its first step in the second functional, once it is predicted to gain under 4 meV more in the first or 8 meV in the second, and that gain is counted. One that runs out of steps may have up to 50 meV left. The size correction (after Kumagai and Oba) uses a static permittivity of 10.9 to 11.0 by axis.", "Each charge's spin was chosen at a k-point that splits degenerate levels, and in PBEsol unless another came close there, so a higher one may be the true one. Only the nearest neighbours are listed, so longer bonds may be left out.", "The remaining notes are on the crystal's structure and ground state.", "The gap in r²SCAN is typically 20 to 30% too narrow, by our tests."], "caution": "Some of these results are doubtful; see the notes after them.", "values": {"host_band_gap_eV": 3.11, "stable_charges": [1, 0, -1], "transition_levels": [{"charges": "+1/0", "above_valence_band_eV": 0.52, "below_conduction_band_eV": 2.59}, {"charges": "0/-1", "above_valence_band_eV": 1.21, "below_conduction_band_eV": 1.9}]}, "structure": {"cell": {"a": 4.083, "c": 10.008}, "sites": [["Ca", "1a", 0, 0, 0], ["Ca", "2d", "1/3", "2/3", 0.3255], ["Se", "1b", 0, 0, 0.5], ["S", "2d", "1/3", "2/3", 0.8372]], "relaxed_in": "r²SCAN", "starting_structure": "a calculated one from the Open Quantum Materials Database"}, "ground_state": {"method": "r²SCAN", "program": "our DFT code", "energy_above_hull_meV_per_atom": 7, "magnetic_order": "none"}, "notes_on_the_results": {"notes": ["VASP then ran HSE06 on three of the defect's structures and on the perfect cell, with the atoms held. Those are the states that were stable in r²SCAN or might become so, and the hybrid hasn't tested any other charge. The valence-band top is the perfect cell's highest level, moved by r²SCAN's step from its k-point to the true top, and the gap of 3.1 eV is HSE06's by our DFT code.", "As the Fermi level rises through the gap, the defect's charge goes from +1 to 0, then −1. (+1/0) lies 0.52 eV above the valence-band top and 2.59 eV below the conduction-band bottom. (0/−1) lies 1.21 eV above the valence-band top and 1.90 eV below the conduction-band bottom.", "Counting from the valence-band top, the study from r²SCAN's energies, in the same gap, has (+1/0) at 0.41 eV; (0/−1) at 1.16 eV.", "At a charge of −1, it has 6 Ca at 2.56 Å, where Se had 6 Ca at 2.93 Å. At a charge of 0, with one unpaired electron and 89% of the atoms' spin on one N, it has 6 Ca at 2.70 to 2.79 Å, where Se had 6 Ca at 2.93 Å. At a charge of +1, with two unpaired electrons and 90% of the atoms' spin on one N, it has 6 Ca at 2.90 to 2.97 Å, where Se had 6 Ca at 2.93 Å.", "HSE06 often makes so wide a gap too narrow, by a few tenths of an eV or, in the widest, by over 2 eV, so levels may lie further from one edge or both than is given, and one just inside the true gap may be missed."], "on_the_method": {"known_error": "Only two deep acceptors' levels were checked, which were 0.06 and 0.13 eV deeper than measured."}}, "run_times": {"this_property": ["Our DFT code, r²SCAN single point (6 atoms, 72 k-points): 5 s on 4 vCPUs (Intel Xeon).", "Our DFT code, HSE06 single point (6 atoms, 72 k-points): 17 s on 16 vCPUs (AMD EPYC).", "Our DFT code, r²SCAN single point with band energies (6 atoms, 144 k-points, bands at 4 k-points): 5 s on 4 vCPUs (Intel Xeon).", "Our DFT code, r²SCAN DFPT Γ-point phonons, permittivity and Born charges with their ground state (6 atoms, 72 k-points, further k-points of its own for the field's response): 41 s on 4 vCPUs (Intel Xeon).", "pydefect, finite-size charge corrections, 11 runs: 2 to 3 s each on 4 vCPUs, summing to 23 s.", "Its runs, timed or not, include those on the perfect crystal, and the semilocal search for the defect's structures."]}}